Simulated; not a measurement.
{"formula": "LiVO2Cl2", "space_group": "P2_1", "property": "relaxed structure and formation energy", "method": {"name": "r²SCAN", "program": "dft", "known_error": "On layered and molecular crystals in our tests, it missed measured formation enthalpies by 0.09 eV per atom on average, and without dispersion forces made volumes 4% too large. Its competing phases and elements may have used any of our builds. Put on one zero, their energies agreed within 0.13 meV per atom in nine of ten, but about one magnetic run in fifty ended in another state."}, "notes": ["The hull is built from a list of measured and predicted phases of these elements, in the same method. Most of those were relaxed by a learned potential and then loosely by DFT, which in a few left the potential's cell as it was.", "In our tests the cohesive energies of 22 transition metals missed by 0.4 eV per atom on average, and a compound carries its elements' errors in proportion.", "A label such as O1 counts that element's sites, in the structure's order.", "The formation energy is relative to bcc Li, bcc V, O₂ molecules and Cl₂ molecules.", "Our list of phases has no other structure of this formula, so none was compared.", "The gap in r²SCAN is typically 20 to 30% too narrow, by our tests."], "structure": {"cell": {"a": 7.795, "b": 3.434, "c": 7.946, "beta": 112.96}, "sites": [["Li", "2a", 0.1519, 0, 0.2662], ["V", "2a", 0.3297, 0.0313, 0.7428], ["O", "2a", 0.2025, 0.0383, 0.5311], ["O", "2a", 0.3748, 0.5106, 0.8209], ["Cl", "2a", 0.0915, -0.0015, 0.8565], ["Cl", "2a", 0.3813, 0.4983, 0.278]], "relaxed_in": "r²SCAN", "before_relaxation": {"source": "a calculated one from the Open Quantum Materials Database", "space_group": "P2_1", "cell": {"a": 7.647, "b": 3.489, "c": 7.681, "beta": 114.85}, "sites": [["Li", "2a", 0.137, 0, 0.2575], ["V", "2a", 0.3494, 0.0193, 0.7634], ["O", "2a", 0.1975, 0.0248, 0.5395], ["O", "2a", 0.3994, 0.5093, 0.8437], ["Cl", "2a", 0.1066, 0.0002, 0.8793], ["Cl", "2a", 0.3766, 0.5009, 0.2933]]}}, "values": {"formation_energy_eV_per_atom": -2.079, "energy_above_hull_meV_per_atom": 33, "cohesive_energy_eV_per_atom": 4.5, "band_gap_eV": 1.75, "gap_is_direct": true, "least_direct_gap_eV": 1.75, "density_g_per_cm3": 2.73, "volume_Å3_per_atom": 16.32, "magnetic_order": "none", "dimensions_of_bonding": 2, "is_polar": true, "nearest_neighbours_Å": {"V–O": 1.58, "Li–O": 1.99, "V–Cl": 2.32}, "neighbours": {"Li": "1 O at 1.99 Å and 5 Cl (1 at 2.45, 3 at 2.46 and 1 at 3.10 Å) [LiOCl₅ octahedron, uneven bonds, angles 79 to 106°]", "V": "3 O (1 at 1.58, 1 at 1.75 and 1 at 1.88 Å) and 2 Cl at 2.32 and 2.36 Å [distorted VO₃Cl₂ square pyramid]", "O1": "1 V at 1.58 Å and 1 Li at 1.99 Å", "O2": "2 V at 1.75 and 1.88 Å (142° apart)", "Cl1": "1 V at 2.36 Å and 3 Li (2 at 2.46 and 1 at 3.10 Å)", "Cl2": "1 V at 2.32 Å and 2 Li at 2.45 and 2.46 Å"}, "shortest_distances_of_other_pairs_Å": {"Li–Li": 3.43, "V–V": 3.43, "Li–V": 3.49}, "lowest_mixture_of_other_formulas": [{"formula": "V2O5", "space_group": "P4/n", "share_of_atoms": 0.389, "formation_energy_eV_per_atom": -2.478, "structure_is_from": "our own calculations"}, {"formula": "LiCl", "space_group": "Fm-3m", "share_of_atoms": 0.333, "formation_energy_eV_per_atom": -2.071, "structure_is_from": "the Materials Project"}, {"formula": "VOCl3", "space_group": "Pnma", "share_of_atoms": 0.278, "formation_energy_eV_per_atom": -1.652, "structure_is_from": "the Materials Project"}], "energy_above_that_mixture_meV_per_atom": 33}, "notes_on_the_results": {"notes": ["DFT reaches this structure both by itself and after a learned potential has taken the relaxation's first steps. No distortion of lower symmetry was looked for, except any that an order of spins or orbitals brings, so the crystal may be unstable against one.", "Through its 1 O and 5 Cl, Li shares edges with 4 Li, and corners with 6 V. Through its 3 O and 2 Cl, V shares corners with 6 Li and 2 V (V–O–V 142°).", "The strongest bonds, judged by their lengths, form layers, and the shortest contact between those is Li–Cl at 3.10 Å.", "The V₂O₅ in the mixture lies 12 meV per atom below a measured form, which is in space group Pmmn (COD 2020756).", "No moments survive from a start with parallel spins.", "The band gap is direct, at the zone-boundary point k = (0.5, 0, 0). Here k is in the reciprocal axes of the conventional cell."]}, "run_times": {"relaxation_and_ground_state": ["The learned potential PET-OMat, first guess at the structure, which DFT may not use (12 atoms): 12 s on 4 vCPUs (AMD EPYC).", "r²SCAN single point, 2 runs (12 atoms, spin-polarised): 33 s (63 k-points) and 34 s (48 k-points) on 4 vCPUs (Intel Xeon).", "r²SCAN relaxation, 4 runs (12 atoms): from 17 s (48 k-points, 2 steps) to 51 s (48 k-points, 12 steps) on 4 vCPUs (Intel Xeon), summing to 2.0 min.", "r²SCAN relaxation (12 atoms, 192 k-points, 2 steps): 12 s on 16 vCPUs (Intel Xeon).", "r²SCAN single point with band energies (12 atoms, 48 k-points, bands at 126 k-points): 16 s on 16 vCPUs (Intel Xeon).", "r²SCAN single point with band energies, 2 runs (12 atoms, 48 k-points): 17 s (bands at 27 k-points) and 24 s (bands at 43 k-points) on 4 vCPUs (Intel Xeon).", "Together these used 24 vCPU-minutes."]}}